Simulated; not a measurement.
{"formula": "La6In2Sb", "space_group": "P-62m", "property": "a calculation that gave no result", "of": {"calculation": "magnetocrystalline anisotropy", "settings": {"functional": "r2SCAN", "self-consistent": false}}, "method": {"name": "magnetocrystalline anisotropy, for the crystal as relaxed in r²SCAN", "program": "dft"}, "notes": ["The remaining notes are on the crystal's structure and ground state.", "r²SCAN can give a metal moments that are too large, or that the real one lacks, and can choose the wrong order."], "structure": {"cell": {"a": 8.863, "c": 4.616}, "sites": [["La", "3f", 0.2662, 0, 0], ["La", "3g", 0.6022, 0, 0.5], ["In", "2c", "1/3", "2/3", 0], ["Sb", "1b", 0, 0, 0.5]], "relaxed_in": "r²SCAN", "starting_structure": "a calculated one from the Alexandria database"}, "ground_state": {"method": "r²SCAN", "program": "dft", "energy_above_hull_meV_per_atom": 30, "magnetic_order": "ferromagnetic"}, "notes_on_the_results": {"notes": ["The anisotropy is not settled, since the spins' response to spin–orbit coupling could not be solved."]}, "run_times": {"this_calculation": ["r²SCAN single point with force-theorem magnetic anisotropy, stopped by an error (9 atoms, 200 k-points, spin-polarised): 64 s on 16 vCPUs (AMD EPYC)."]}}